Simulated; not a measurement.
{"material": "amorphous B₀.₈Si₀.₂O₀.₆₄N₀.₆₄ on GaAs", "family": "amorphous insulators on silicon, germanium and other cubic channels", "design": {"channel": "GaAs", "host": "B", "guest": "Si", "share": 0.2, "nitrogen": 0.5}, "what": "one cell of amorphous B₀.₈Si₀.₂O₀.₆₄N₀.₆₄", "formula": "B49N39O39Si12", "method": "Quenched from the melt with the learned potential PET-MAD, which also gave the vibrations, and relaxed with its cell in r²SCAN (our DFT code). The gap with vibrations is from one snapshot, so its difference from the gap at rest is noisy. A gap is at Γ. It passes over one filled level for every 20 anions, and up to as many empty ones that are spread over fewer than ten atoms. The optical permittivity is from r²SCAN in VASP.", "check_against_measurements": {"summary": "This method failed its check, against internal photoemission from one group on 12 channels and photoemission from seven groups on silicon. Between channels, a change in the insulator's conduction edge over the channel's valence edge was 0.68 eV off (root mean square), where 0.5 was allowed and predicting no change gives 0.70. A change of insulator was 0.69 eV off for electrons, against 0.64, and 0.87 for holes, against 0.92. Without silica, both were about twice as far off as predicting no change. Against internal photoemission, the conduction edges of insulators other than silica lay 0.5 eV too low on silicon, on average, and 0.5 eV too high on germanium. Barriers for holes were 0.7 eV too high on average, and Al₂O₃'s and HfO₂'s on silicon 0.9 to 2.3 eV too high. Nine of the alloy channels weren't compared, SiGe among them. The channel's gap, which the barrier for electrons subtracts, is unchecked, as are the density, the permittivity and the bonds.", "properties": {}}, "caveats": ["By our own rule, a cell is partly crystallised if its cations' strongest Bragg peak is over half a perfect crystal's. Glassy ones have 0.15 to 0.4 of it, and some lie between.", "The hybrid's gaps of these glasses can miss those of real films by about 2 eV either way. Silica's is 9.9 eV against a measured 8.9 (Afanas'ev and Stesmans, 2000)."], "quench_ps": 14.1, "partly_crystallised": false, "density_g_cm3": 1.762, "optical_permittivity_zz": 2.524, "gap_ev": {"r2scan": 4.154, "hse06": 5.02, "dielectric_dependent_pbe0": 6.968, "dielectric_dependent_pbe0_with_vibrations": 6.669}, "cations": {"B": {"anions_around": 2.816, "median_bond_angstrom": 1.394}, "Si": {"anions_around": 3.917, "median_bond_angstrom": 1.645}}, "largest_force_left_ev_angstrom": 0.042, "structure_from_learned_potential": {"lattice_angstrom": [[12.261, 0.0, 0.0], [0.0, 12.261, 0.0], [0.0, 0.0, 12.261]], "sites_fractional": [["O", 0.5488, 0.8775, 0.4038], ["O", 0.9246, 0.5073, 0.5884], ["N", 0.2042, 0.1994, 0.4398], ["B", 0.4215, 0.936, 0.9564], ["N", 0.7332, 0.9539, 0.5008], ["O", 0.47, 0.1092, 0.3938], ["N", 0.1198, 0.5507, 0.5873], ["O", 0.2382, 0.1638, 0.9901], ["O", 0.8529, 0.1191, 0.9761], ["O", 0.2922, 0.0386, 0.3553], ["Si", 0.8787, 0.5886, 0.493], ["N", 0.0262, 0.2021, 0.0253], ["Si", 0.97, 0.111, 0.3225], ["B", 0.9422, 0.4338, 0.8346], ["B", 0.2592, 0.5964, 0.7858], ["B", 0.5478, 0.183, 0.6547], ["O", 0.9482, 0.1595, 0.1971], ["B", 0.2452, 0.2606, 0.7486], ["O", 0.8319, 0.6974, 0.5497], ["B", 0.4666, 0.1662, 0.4878], ["B", 0.3501, 0.8282, 0.585], ["B", 0.0333, 0.4003, 0.2267], ["B", 0.1523, 0.4978, 0.4892], ["N", 0.3449, 0.8558, 0.9039], ["B", 0.1366, 0.4268, 0.7951], ["B", 0.268, 0.2046, 0.5423], ["B", 0.0863, 0.6535, 0.1393], ["N", 0.0318, 0.4619, 0.7498], ["B", 0.7308, 0.6905, 0.6029], ["N", 0.0951, 0.6332, 0.0378], ["B", 0.7592, 0.3881, 0.8824], ["B", 0.8299, 0.015, 0.4537], ["O", 0.6142, 0.8633, 0.2208], ["N", 0.7218, 0.6152, 0.6911], ["N", 0.9846, 0.2327, 0.3977], ["N", 0.2965, 0.836, 0.4905], ["B", 0.2818, 0.145, 0.0926], ["O", 0.9993, 0.4965, 0.2689], ["N", 0.1031, 0.0579, 0.3282], ["O", 0.4507, 0.9153, 0.0628], ["N", 0.214, 0.2026, 0.6483], ["N", 0.1355, 0.3009, 0.8305], ["B", 0.0861, 0.7916, 0.277], ["O", 0.9368, 0.3139, 0.8405], ["N", 0.9966, 0.8506, 0.7094], ["O", 0.3304, 0.0504, 0.1167], ["N", 0.0621, 0.8889, 0.2049], ["N", 0.0141, 0.2064, 0.6943], ["O", 0.6825, 0.7277, 0.9727], ["O", 0.4809, 0.1061, 0.7042], ["Si", 0.4126, 0.7761, 0.8025], ["Si", 0.0423, 0.7979, 0.8239], ["B", 0.4312, 0.5728, 0.8814], ["B", 0.5106, 0.4727, 0.3919], ["N", 0.129, 0.8576, 0.905], ["N", 0.1299, 0.8458, 0.3688], ["B", 0.9806, 0.2414, 0.1287], ["B", 0.764, 0.092, 0.7674], ["B", 0.6451, 0.2612, 0.8103], ["O", 0.8666, 0.6348, 0.0367], ["B", 0.0177, 0.5963, 0.3139], ["B", 0.0224, 0.2725, 0.7855], ["B", 0.4011, 0.041, 0.3387], ["O", 0.8726, 0.0638, 0.7682], ["O", 0.697, 0.0474, 0.6892], ["Si", 0.7224, 0.4249, 0.3797], ["O", 0.1876, 0.6693, 0.7296], ["N", 0.1198, 0.7574, 0.5592], ["N", 0.4137, 0.4576, 0.901], ["B", 0.196, 0.3059, 0.1698], ["B", 0.3228, 0.5303, 0.3787], ["O", 0.6829, 0.5861, 0.1384], ["O", 0.5963, 0.4302, 0.4338], ["O", 0.9756, 0.6941, 0.8651], ["B", 0.0232, 0.5043, 0.643], ["B", 0.0532, 0.8135, 0.6267], ["O", 0.9751, 0.626, 0.4101], ["B", 0.5899, 0.7008, 0.9164], ["B", 0.7674, 0.5417, 0.7489], ["N", 0.4498, 0.9699, 0.2565], ["N", 0.4262, 0.5145, 0.3459], ["O", 0.0687, 0.0543, 0.6098], ["O", 0.775, 0.7741, 0.1668], ["O", 0.593, 0.2643, 0.7151], ["O", 0.9867, 0.9997, 0.0416], ["Si", 0.7509, 0.6821, 0.0759], ["B", 0.7492, 0.0243, 0.591], ["N", 0.6115, 0.4149, 0.0673], ["B", 0.2356, 0.858, 0.9052], ["N", 0.541, 0.5944, 0.9226], ["B", 0.0222, 0.9421, 0.1204], ["B", 0.1893, 0.8138, 0.4712], ["N", 0.6359, 0.3617, 0.8827], ["B", 0.6771, 0.3473, 0.0028], ["B", 0.1073, 0.1541, 0.6474], ["Si", 0.9423, 0.0914, 0.6548], ["O", 0.6493, 0.7542, 0.5591], ["B", 0.468, 0.066, 0.8008], ["N", 0.1329, 0.342, 0.2623], ["O", 0.3778, 0.2125, 0.5367], ["B", 0.9558, 0.1082, 0.0123], ["B", 0.1049, 0.9437, 0.3093], ["N", 0.3605, 0.6433, 0.823], ["O", 0.2664, 0.2191, 0.1774], ["B", 0.1488, 0.6573, 0.6231], ["B", 0.4129, 0.9786, 0.1456], ["B", 0.7082, 0.8098, 0.2495], ["O", 0.1049, 0.3953, 0.4781], ["N", 0.0712, 0.6794, 0.2471], ["N", 0.2253, 0.5417, 0.4134], ["O", 0.9756, 0.4832, 0.9344], ["N", 0.8486, 0.0802, 0.5581], ["B", 0.2027, 0.1002, 0.3758], ["N", 0.8774, 0.0205, 0.3533], ["Si", 0.1129, 0.2941, 0.3957], ["O", 0.7814, 0.5348, 0.4221], ["B", 0.8844, 0.2781, 0.4145], ["N", 0.2375, 0.4813, 0.8038], ["N", 0.7243, 0.1786, 0.8411], ["O", 0.5369, 0.7769, 0.8541], ["O", 0.1753, 0.3498, 0.0661], ["O", 0.6921, 0.4284, 0.2498], ["Si", 0.6659, 0.8416, 0.4585], ["N", 0.4601, 0.0237, 0.8953], ["B", 0.795, 0.2048, 0.9333], ["N", 0.8143, 0.4624, 0.8162], ["O", 0.967, 0.3494, 0.1545], ["N", 0.7875, 0.3149, 0.982], ["B", 0.3335, 0.4049, 0.833], ["O", 0.5614, 0.1803, 0.5452], ["B", 0.6625, 0.4796, 0.157], ["Si", 0.1449, 0.2585, 0.973], ["O", 0.7339, 0.7882, 0.3553], ["N", 0.3394, 0.3004, 0.7898], ["B", 0.5386, 0.9014, 0.2945], ["Si", 0.9784, 0.6088, 0.9702], ["N", 0.399, 0.8223, 0.6792], ["N", 0.7873, 0.3158, 0.4195], ["Si", 0.5442, 0.4576, 0.9467]]}, "structure_after_r2scan": {"lattice_angstrom": [[12.89, 0.209, -0.216], [0.209, 12.486, 0.338], [-0.216, 0.338, 11.941]], "sites_fractional": [["O", 0.5618, 0.9014, 0.4013], ["O", 0.9315, 0.5148, 0.5749], ["N", 0.2102, 0.1871, 0.4478], ["B", 0.3774, 0.9128, 0.9658], ["N", 0.7438, 0.9821, 0.4876], ["O", 0.4547, 0.095, 0.4026], ["N", 0.1174, 0.5532, 0.58], ["O", 0.2273, 0.1681, 0.9939], ["O", 0.8729, 0.136, 0.9753], ["O", 0.287, 0.0287, 0.3581], ["Si", 0.8851, 0.5962, 0.4721], ["N", 0.0305, 0.2298, 0.0277], ["Si", 0.9829, 0.1246, 0.3221], ["B", 0.9421, 0.4407, 0.8281], ["B", 0.2558, 0.5897, 0.7845], ["B", 0.5426, 0.1671, 0.6723], ["O", 0.9522, 0.1847, 0.1969], ["B", 0.236, 0.2575, 0.7528], ["O", 0.8324, 0.7, 0.5226], ["B", 0.4465, 0.1279, 0.5077], ["B", 0.3405, 0.8195, 0.5876], ["B", 0.0539, 0.4129, 0.2313], ["B", 0.1664, 0.4887, 0.5007], ["N", 0.3115, 0.8385, 0.9007], ["B", 0.1359, 0.4316, 0.7922], ["B", 0.2617, 0.169, 0.5596], ["B", 0.0815, 0.6644, 0.132], ["N", 0.0332, 0.4746, 0.75], ["B", 0.7426, 0.7033, 0.584], ["N", 0.0699, 0.6284, 0.0354], ["B", 0.7642, 0.3931, 0.8698], ["B", 0.8428, 0.0333, 0.4485], ["O", 0.591, 0.8586, 0.2118], ["N", 0.7288, 0.6234, 0.6699], ["N", 0.0031, 0.2377, 0.4038], ["N", 0.2863, 0.8221, 0.4911], ["B", 0.2677, 0.1408, 0.1003], ["O", 0.0321, 0.5078, 0.2766], ["N", 0.1086, 0.0646, 0.3216], ["O", 0.3931, 0.8863, 0.0787], ["N", 0.2053, 0.1894, 0.6618], ["N", 0.134, 0.307, 0.8269], ["B", 0.0933, 0.8031, 0.2679], ["O", 0.9432, 0.3237, 0.8327], ["N", 0.9784, 0.8404, 0.6912], ["O", 0.3031, 0.0399, 0.123], ["N", 0.0735, 0.9012, 0.191], ["N", 0.0164, 0.2008, 0.7069], ["O", 0.6673, 0.7097, 0.9596], ["O", 0.5062, 0.0852, 0.7397], ["Si", 0.3907, 0.7674, 0.8083], ["Si", 0.0153, 0.7951, 0.8179], ["B", 0.4284, 0.5599, 0.8711], ["B", 0.5452, 0.4758, 0.4363], ["N", 0.1054, 0.8442, 0.8974], ["N", 0.1284, 0.8534, 0.3645], ["B", 0.9873, 0.2675, 0.1301], ["B", 0.7744, 0.102, 0.7636], ["B", 0.6531, 0.2631, 0.8033], ["O", 0.8515, 0.6322, 0.0409], ["B", 0.0322, 0.6097, 0.31], ["B", 0.0247, 0.2775, 0.7858], ["B", 0.3908, 0.031, 0.3438], ["O", 0.8759, 0.0636, 0.772], ["O", 0.7098, 0.0662, 0.6803], ["Si", 0.7444, 0.4279, 0.3769], ["O", 0.1872, 0.6643, 0.7249], ["N", 0.1132, 0.7584, 0.5553], ["N", 0.42, 0.4439, 0.8857], ["B", 0.2015, 0.3057, 0.1755], ["B", 0.3499, 0.518, 0.4286], ["O", 0.6779, 0.5713, 0.1345], ["O", 0.6392, 0.4403, 0.4536], ["O", 0.9462, 0.7005, 0.8644], ["B", 0.0248, 0.5122, 0.6356], ["B", 0.0418, 0.8093, 0.6151], ["O", 0.9774, 0.6417, 0.3958], ["B", 0.5717, 0.6884, 0.9142], ["B", 0.7712, 0.5448, 0.7286], ["N", 0.4353, 0.9652, 0.2592], ["N", 0.4526, 0.5125, 0.4161], ["O", 0.066, 0.0505, 0.6263], ["O", 0.7429, 0.7646, 0.1572], ["O", 0.5839, 0.2539, 0.7198], ["O", 0.0218, 0.0312, 0.0233], ["Si", 0.7355, 0.6705, 0.0712], ["B", 0.7609, 0.0439, 0.5828], ["N", 0.6192, 0.4048, 0.0576], ["B", 0.2072, 0.8408, 0.8977], ["N", 0.5347, 0.5815, 0.9081], ["B", 0.0464, 0.9591, 0.0991], ["B", 0.1827, 0.8129, 0.4708], ["N", 0.6453, 0.3651, 0.8675], ["B", 0.687, 0.3472, 0.9922], ["B", 0.1046, 0.1464, 0.6633], ["Si", 0.9464, 0.0944, 0.6614], ["O", 0.6724, 0.7846, 0.5527], ["B", 0.459, 0.0442, 0.8241], ["N", 0.1455, 0.3434, 0.2681], ["O", 0.3594, 0.1271, 0.5699], ["B", 0.9728, 0.1352, 0.0104], ["B", 0.1082, 0.9531, 0.3018], ["N", 0.3518, 0.6335, 0.8229], ["O", 0.2631, 0.2125, 0.1851], ["B", 0.1457, 0.6554, 0.6185], ["B", 0.38, 0.9633, 0.1537], ["B", 0.6896, 0.8156, 0.2371], ["O", 0.1228, 0.3879, 0.4905], ["N", 0.0832, 0.6933, 0.2415], ["N", 0.2518, 0.5213, 0.4405], ["O", 0.9588, 0.4881, 0.9323], ["N", 0.8594, 0.0907, 0.5564], ["B", 0.2051, 0.0962, 0.376], ["N", 0.8961, 0.0365, 0.3524], ["Si", 0.1264, 0.2921, 0.4061], ["O", 0.8027, 0.5399, 0.39], ["B", 0.9089, 0.2862, 0.4211], ["N", 0.2362, 0.4768, 0.8021], ["N", 0.74, 0.1891, 0.8338], ["O", 0.5051, 0.7696, 0.8744], ["O", 0.1844, 0.3557, 0.0673], ["O", 0.6943, 0.4131, 0.2507], ["Si", 0.6806, 0.8733, 0.4482], ["N", 0.4207, 0.0007, 0.9116], ["B", 0.8094, 0.2167, 0.9272], ["N", 0.8164, 0.4629, 0.7988], ["O", 0.9832, 0.3724, 0.1597], ["N", 0.7947, 0.3227, 0.9744], ["B", 0.3316, 0.3971, 0.8268], ["O", 0.5328, 0.1667, 0.5593], ["B", 0.6641, 0.465, 0.1519], ["Si", 0.1461, 0.271, 0.9755], ["O", 0.7363, 0.8232, 0.34], ["N", 0.3285, 0.2961, 0.7857], ["B", 0.5312, 0.9066, 0.2905], ["Si", 0.9556, 0.6086, 0.9708], ["N", 0.3941, 0.8228, 0.6819], ["N", 0.8165, 0.3254, 0.4281], ["Si", 0.5475, 0.4468, 0.9314]]}, "run_times": ["r²SCAN and HSE06 on the channel's crystal in our DFT code (8 atoms): 46 s on 16 vCPUs (Intel Xeon).", "melt, quench and vibrations of the glass with PET-MAD, 6 runs (139 atoms): 1,446 to 3,220 s each on 4 vCPUs (AMD EPYC, Intel Xeon).", "r²SCAN relaxation of the glass in our DFT code, 6 runs (139 atoms): 175 to 737 s each on 16 vCPUs (AMD EPYC, Intel Xeon).", "levels of the glass in our DFT code, once with HSE06 and twice with dielectric-dependent PBE0, 6 runs (139 atoms): 303 to 923 s each on 16 vCPUs (AMD EPYC, Intel Xeon).", "melt and quench of the insulator on the channel with PET-MAD, 10 runs (280 atoms): 1,276 to 3,582 s each on 16 vCPUs (AMD EPYC).", "r²SCAN relaxation of the stack in our DFT code, 10 runs (280 atoms): 317 to 791 s each on 16 vCPUs (AMD EPYC, Intel Xeon)."]}